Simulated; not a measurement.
{"material": "amorphous Al₀.₇Zr₀.₃O₁.₆₅ on GaN", "family": "amorphous insulators on GaN and silicon carbide", "design": {"channel": "GaN", "host": "Al", "guest": "Zr", "share": 0.3, "nitrogen": 0}, "what": "one periodic stack of amorphous Al₀.₇Zr₀.₃O₁.₆₅ and GaN(0001), with two interfaces", "formula": "Al32Ga120Zr14H18N120O85", "method": "Quenched from the melt with the learned potential PET-MAD, and partly relaxed in r²SCAN with the channel's inner planes held. The barriers use this stack's line-up, HSE06 edges for the channel, and dielectric-dependent PBE0 edges for the vibrating glass. The channel is two mirrored halves, whose backs are capped with hydrogen and face each other across a gap.", "check_against_measurements": {"summary": "Barriers for holes were compared with 18 photoemission values from three groups, mostly of simple oxides on GaN. A change of insulator within one group's values was 0.63 eV off, against 1.03 eV for predicting no change, but among the metal oxides alone it was hardly better than predicting no change. Barriers for electrons failed the same check (1.6 eV off, no better than no change), and oxynitrides, the interface's own dipole and the other properties are unchecked.", "properties": {"barrier for holes": {"bar": "missed, with an error in a change of 0.63 eV, where 0.5 was allowed and predicting no change gives 1.03", "least_change_taken_as_resolved": "0.65 eV"}}, "failed": {"barrier for electrons": "an error in a change of 1.63 eV, against a bar of 0.50 and 1.60 for predicting no change"}}, "caveats": ["The hybrid's gaps of these glasses can miss those of real films by about 2 eV either way. Silica's is 9.9 eV against a measured 8.9 (Afanas'ev and Stesmans, 2000), and MgO's barriers on GaN are 2.3 eV for holes and 0.1 for electrons, against a measured 1.2 and 2.8 (Supardan and colleagues, 2019)."], "caution": "Some of these results are doubtful; see the notes after them.", "against_photoemission": "This very pair wasn't compared. In the check's Al₂O₃ on GaN, the insulator's conduction edge over the channel's valence edge is 0.13 eV above the median of 3 series of measurements (whose values span 0.8 eV), and the barrier for holes is within 0.1 eV of the median of 2 series of measurements (whose values span 0.8 eV). This design may miss by another amount.", "quench_ps": 13.8, "barriers_ev": {"electrons": 2.117, "holes": 1.599}, "r2scan_gap_at_one_k_point_ev": 2.406, "largest_force_left_ev_angstrom": 0.087, "structure_from_learned_potential": {"lattice_angstrom": [[9.567, 5.524, 0.0], [-9.567, 5.524, 0.0], [0.0, 0.0, 46.048]], "sites_fractional": [["Ga", 0.9985, 0.5042, 0.6078], ["Ga", 0.1669, 0.8471, 0.6116], ["Ga", 0.9975, 0.0079, 0.6093], ["Ga", 0.1661, 0.3406, 0.6094], ["Ga", 0.3396, 0.6756, 0.6116], ["Ga", 0.3335, 0.1716, 0.6081], ["Ga", 0.4941, 0.5004, 0.6096], ["Ga", 0.6732, 0.8373, 0.6091], ["Ga", 0.4944, 0.0046, 0.6066], ["Ga", 0.6658, 0.339, 0.6083], ["Ga", 0.83, 0.6632, 0.6099], ["Ga", 0.8363, 0.1744, 0.6066], ["N", 0.1709, 0.6773, 0.5985], ["N", 0.3281, 0.005, 0.5933], ["N", 0.1664, 0.1732, 0.5959], ["N", 0.3328, 0.5081, 0.5956], ["N", 0.5051, 0.8384, 0.5962], ["N", 0.499, 0.3383, 0.5945], ["N", 0.6637, 0.666, 0.5962], ["N", 0.8324, 0.0045, 0.5941], ["N", 0.6653, 0.1708, 0.5954], ["N", 0.8327, 0.5032, 0.5939], ["N", 0.9946, 0.8357, 0.5966], ["N", 0.0024, 0.3403, 0.5936], ["Ga", 0.1681, 0.669, 0.5541], ["Ga", 0.3316, 0.0002, 0.5521], ["Ga", 0.1667, 0.1676, 0.5532], ["Ga", 0.3334, 0.5013, 0.5532], ["Ga", 0.5007, 0.8332, 0.5533], ["Ga", 0.4998, 0.334, 0.5527], ["Ga", 0.6663, 0.666, 0.5534], ["Ga", 0.8333, 0.0001, 0.5523], ["Ga", 0.6666, 0.1675, 0.5527], ["Ga", 0.8333, 0.5006, 0.5523], ["Ga", 0.9993, 0.8334, 0.5538], ["Ga", 0.001, 0.3343, 0.5521], ["N", 0.0, 0.5, 0.539], ["N", 0.1667, 0.8333, 0.539], ["N", 0.0, 0.0, 0.539], ["N", 0.1667, 0.3333, 0.539], ["N", 0.3333, 0.6667, 0.539], ["N", 0.3333, 0.1667, 0.539], ["N", 0.5, 0.5, 0.539], ["N", 0.6667, 0.8333, 0.539], ["N", 0.5, 0.0, 0.539], ["N", 0.6667, 0.3333, 0.539], ["N", 0.8333, 0.6667, 0.539], ["N", 0.8333, 0.1667, 0.539], ["Ga", 0.0, 0.5, 0.4965], ["Ga", 0.1667, 0.8333, 0.4965], ["Ga", 0.0, 0.0, 0.4965], ["Ga", 0.1667, 0.3333, 0.4965], ["Ga", 0.3333, 0.6667, 0.4965], ["Ga", 0.3333, 0.1667, 0.4965], ["Ga", 0.5, 0.5, 0.4965], ["Ga", 0.6667, 0.8333, 0.4965], ["Ga", 0.5, 0.0, 0.4965], ["Ga", 0.6667, 0.3333, 0.4965], ["Ga", 0.8333, 0.6667, 0.4965], ["Ga", 0.8333, 0.1667, 0.4965], ["N", 0.1667, 0.6667, 0.4826], ["N", 0.3333, 1.0, 0.4826], ["N", 0.1667, 0.1667, 0.4826], ["N", 0.3333, 0.5, 0.4826], ["N", 0.5, 0.8333, 0.4826], ["N", 0.5, 0.3333, 0.4826], ["N", 0.6667, 0.6667, 0.4826], ["N", 0.8333, 1.0, 0.4826], ["N", 0.6667, 0.1667, 0.4826], ["N", 0.8333, 0.5, 0.4826], ["N", 0.0, 0.8333, 0.4826], ["N", 1.0, 0.3333, 0.4826], ["Ga", 0.1667, 0.6667, 0.4401], ["Ga", 0.3333, 1.0, 0.4401], ["Ga", 0.1667, 0.1667, 0.4401], ["Ga", 0.3333, 0.5, 0.4401], ["Ga", 0.5, 0.8333, 0.4401], ["Ga", 0.5, 0.3333, 0.4401], ["Ga", 0.6667, 0.6667, 0.4401], ["Ga", 0.8333, 1.0, 0.4401], ["Ga", 0.6667, 0.1667, 0.4401], ["Ga", 0.8333, 0.5, 0.4401], ["Ga", 0.0, 0.8333, 0.4401], ["Ga", 1.0, 0.3333, 0.4401], ["N", 0.0, 0.5, 0.4262], ["N", 0.1667, 0.8333, 0.4262], ["N", 0.0, 0.0, 0.4262], ["N", 0.1667, 0.3333, 0.4262], ["N", 0.3333, 0.6667, 0.4262], ["N", 0.3333, 0.1667, 0.4262], ["N", 0.5, 0.5, 0.4262], ["N", 0.6667, 0.8333, 0.4262], ["N", 0.5, 0.0, 0.4262], ["N", 0.6667, 0.3333, 0.4262], ["N", 0.8333, 0.6667, 0.4262], ["N", 0.8333, 0.1667, 0.4262], ["Ga", 0.0, 0.5, 0.3837], ["Ga", 0.1667, 0.8333, 0.3837], ["Ga", 0.0, 0.0, 0.3837], ["Ga", 0.1667, 0.3333, 0.3837], ["Ga", 0.3333, 0.6667, 0.3837], ["Ga", 0.3333, 0.1667, 0.3837], ["Ga", 0.5, 0.5, 0.3837], ["Ga", 0.6667, 0.8333, 0.3837], ["Ga", 0.5, 0.0, 0.3837], ["Ga", 0.6667, 0.3333, 0.3837], ["Ga", 0.8333, 0.6667, 0.3837], ["Ga", 0.8333, 0.1667, 0.3837], ["N", 0.1667, 0.6667, 0.3698], ["N", 0.3333, 1.0, 0.3698], ["N", 0.1667, 0.1667, 0.3698], ["N", 0.3333, 0.5, 0.3698], ["N", 0.5, 0.8333, 0.3698], ["N", 0.5, 0.3333, 0.3698], ["N", 0.6667, 0.6667, 0.3698], ["N", 0.8333, 1.0, 0.3698], ["N", 0.6667, 0.1667, 0.3698], ["N", 0.8333, 0.5, 0.3698], ["N", 0.0, 0.8333, 0.3698], ["N", 1.0, 0.3333, 0.3698], ["H", 0.3333, 1.0, 0.3477], ["H", 0.1667, 0.1667, 0.3477], ["H", 0.3333, 0.5, 0.3477], ["H", 0.5, 0.8333, 0.3477], ["H", 0.6667, 0.6667, 0.3477], ["H", 0.6667, 0.1667, 0.3477], ["H", 0.8333, 0.5, 0.3477], ["H", 0.0, 0.8333, 0.3477], ["H", 1.0, 0.3333, 0.3477], ["Ga", 0.9984, 0.4918, 0.9987], ["Ga", 0.1702, 0.8296, 0.9977], ["Ga", 0.9966, 0.9966, 0.0005], ["Ga", 0.1685, 0.3306, 0.0033], ["Ga", 0.3348, 0.6595, 0.001], ["Ga", 0.3341, 0.1636, 0.0029], ["Ga", 0.5033, 0.4939, 0.9998], ["Ga", 0.6679, 0.827, 0.0], ["Ga", 0.4978, 0.9916, 0.9997], ["Ga", 0.6576, 0.3231, 0.9993], ["Ga", 0.8365, 0.6622, 0.9975], ["Ga", 0.8258, 0.1576, 0.0026], ["N", 0.1648, 0.66, 0.013], ["N", 0.3326, 0.9937, 0.0137], ["N", 0.1635, 0.1606, 0.0153], ["N", 0.3379, 0.4968, 0.0147], ["N", 0.5009, 0.8273, 0.0139], ["N", 0.4994, 0.3292, 0.0157], ["N", 0.6705, 0.6612, 0.0133], ["N", 0.8315, 0.9946, 0.0149], ["N", 0.6597, 0.1595, 0.0149], ["N", 0.8302, 0.4915, 0.0119], ["N", 0.0032, 0.831, 0.0124], ["N", 0.9975, 0.3272, 0.0143], ["Ga", 0.166, 0.6658, 0.0558], ["Ga", 0.3331, 0.9983, 0.0562], ["Ga", 0.166, 0.1654, 0.0571], ["Ga", 0.3351, 0.5002, 0.0568], ["Ga", 0.5007, 0.8331, 0.0562], ["Ga", 0.5006, 0.3334, 0.0571], ["Ga", 0.6677, 0.6658, 0.0558], ["Ga", 0.8333, 0.9992, 0.0568], ["Ga", 0.6649, 0.166, 0.0567], ["Ga", 0.8326, 0.4989, 0.0552], ["Ga", 0.0007, 0.8329, 0.0555], ["Ga", 0.9995, 0.3332, 0.0566], ["N", 0.0, 0.5, 0.0703], ["N", 0.1667, 0.8333, 0.0703], ["N", 0.0, 0.0, 0.0703], ["N", 0.1667, 0.3333, 0.0703], ["N", 0.3333, 0.6667, 0.0703], ["N", 0.3333, 0.1667, 0.0703], ["N", 0.5, 0.5, 0.0703], ["N", 0.6667, 0.8333, 0.0703], ["N", 0.5, 0.0, 0.0703], ["N", 0.6667, 0.3333, 0.0703], ["N", 0.8333, 0.6667, 0.0703], ["N", 0.8333, 0.1667, 0.0703], ["Ga", 0.0, 0.5, 0.1128], ["Ga", 0.1667, 0.8333, 0.1128], ["Ga", 0.0, 0.0, 0.1128], ["Ga", 0.1667, 0.3333, 0.1128], ["Ga", 0.3333, 0.6667, 0.1128], ["Ga", 0.3333, 0.1667, 0.1128], ["Ga", 0.5, 0.5, 0.1128], ["Ga", 0.6667, 0.8333, 0.1128], ["Ga", 0.5, 0.0, 0.1128], ["Ga", 0.6667, 0.3333, 0.1128], ["Ga", 0.8333, 0.6667, 0.1128], ["Ga", 0.8333, 0.1667, 0.1128], ["N", 0.1667, 0.6667, 0.1267], ["N", 0.3333, 1.0, 0.1267], ["N", 0.1667, 0.1667, 0.1267], ["N", 0.3333, 0.5, 0.1267], ["N", 0.5, 0.8333, 0.1267], ["N", 0.5, 0.3333, 0.1267], ["N", 0.6667, 0.6667, 0.1267], ["N", 0.8333, 1.0, 0.1267], ["N", 0.6667, 0.1667, 0.1267], ["N", 0.8333, 0.5, 0.1267], ["N", 0.0, 0.8333, 0.1267], ["N", 1.0, 0.3333, 0.1267], ["Ga", 0.1667, 0.6667, 0.1692], ["Ga", 0.3333, 1.0, 0.1692], ["Ga", 0.1667, 0.1667, 0.1692], ["Ga", 0.3333, 0.5, 0.1692], ["Ga", 0.5, 0.8333, 0.1692], ["Ga", 0.5, 0.3333, 0.1692], ["Ga", 0.6667, 0.6667, 0.1692], ["Ga", 0.8333, 1.0, 0.1692], ["Ga", 0.6667, 0.1667, 0.1692], ["Ga", 0.8333, 0.5, 0.1692], ["Ga", 0.0, 0.8333, 0.1692], ["Ga", 1.0, 0.3333, 0.1692], ["N", 0.0, 0.5, 0.1831], ["N", 0.1667, 0.8333, 0.1831], ["N", 0.0, 0.0, 0.1831], ["N", 0.1667, 0.3333, 0.1831], ["N", 0.3333, 0.6667, 0.1831], ["N", 0.3333, 0.1667, 0.1831], ["N", 0.5, 0.5, 0.1831], ["N", 0.6667, 0.8333, 0.1831], ["N", 0.5, 0.0, 0.1831], ["N", 0.6667, 0.3333, 0.1831], ["N", 0.8333, 0.6667, 0.1831], ["N", 0.8333, 0.1667, 0.1831], ["Ga", 0.0, 0.5, 0.2256], ["Ga", 0.1667, 0.8333, 0.2256], ["Ga", 0.0, 0.0, 0.2256], ["Ga", 0.1667, 0.3333, 0.2256], ["Ga", 0.3333, 0.6667, 0.2256], ["Ga", 0.3333, 0.1667, 0.2256], ["Ga", 0.5, 0.5, 0.2256], ["Ga", 0.6667, 0.8333, 0.2256], ["Ga", 0.5, 0.0, 0.2256], ["Ga", 0.6667, 0.3333, 0.2256], ["Ga", 0.8333, 0.6667, 0.2256], ["Ga", 0.8333, 0.1667, 0.2256], ["N", 0.1667, 0.6667, 0.2395], ["N", 0.3333, 1.0, 0.2395], ["N", 0.1667, 0.1667, 0.2395], ["N", 0.3333, 0.5, 0.2395], ["N", 0.5, 0.8333, 0.2395], ["N", 0.5, 0.3333, 0.2395], ["N", 0.6667, 0.6667, 0.2395], ["N", 0.8333, 1.0, 0.2395], ["N", 0.6667, 0.1667, 0.2395], ["N", 0.8333, 0.5, 0.2395], ["N", 0.0, 0.8333, 0.2395], ["N", 1.0, 0.3333, 0.2395], ["H", 0.3333, 1.0, 0.2617], ["H", 0.1667, 0.1667, 0.2617], ["H", 0.3333, 0.5, 0.2617], ["H", 0.5, 0.8333, 0.2617], ["H", 0.6667, 0.6667, 0.2617], ["H", 0.6667, 0.1667, 0.2617], ["H", 0.8333, 0.5, 0.2617], ["H", 0.0, 0.8333, 0.2617], ["H", 1.0, 0.3333, 0.2617], ["Al", 0.5972, 0.6075, 0.8374], ["O", 0.0346, 0.2914, 0.9193], ["Al", 0.3475, 0.8001, 0.9417], ["O", 0.3421, 0.6533, 0.9605], ["Al", 0.7593, 0.7342, 0.6704], ["O", 0.1852, 0.4202, 0.8725], ["O", 0.2257, 0.1651, 0.9148], ["O", 0.9242, 0.8319, 0.6893], ["O", 0.7541, 0.9678, 0.9011], ["O", 0.3939, 0.8467, 0.7521], ["O", 0.884, 0.0862, 0.7007], ["Al", 0.3546, 0.246, 0.8237], ["O", 0.2221, 0.2067, 0.7504], ["Al", 0.0255, 0.4241, 0.7669], ["O", 0.3603, 0.4392, 0.9147], ["O", 0.3859, 0.695, 0.6535], ["O", 0.474, 0.7066, 0.7831], ["Zr", 0.1472, 0.0105, 0.8859], ["Al", 0.0197, 0.0434, 0.8344], ["O", 0.0071, 0.8575, 0.9124], ["O", 0.0028, 0.4675, 0.9577], ["Al", 0.1807, 0.039, 0.7352], ["O", 0.0136, 0.9689, 0.7566], ["O", 0.7746, 0.2568, 0.9188], ["Zr", 0.8304, 0.8844, 0.9301], ["O", 0.61, 0.4165, 0.8992], ["Al", 0.0228, 0.5033, 0.7171], ["O", 0.7506, 0.6136, 0.8516], ["O", 0.5276, 0.9654, 0.8584], ["O", 0.8115, 0.0496, 0.7647], ["O", 0.8071, 0.6284, 0.65], ["O", 0.1999, 0.8145, 0.9576], ["O", 0.0115, 0.3667, 0.802], ["O", 0.7038, 0.7873, 0.757], ["O", 0.0082, 0.6195, 0.8351], ["O", 0.4638, 0.4605, 0.8156], ["O", 0.1149, 0.4515, 0.6939], ["O", 0.8683, 0.1821, 0.6458], ["O", 0.8572, 0.7315, 0.7995], ["Al", 0.3337, 0.0216, 0.6695], ["O", 0.5891, 0.023, 0.7998], ["O", 0.41, 0.6331, 0.7212], ["O", 0.5369, 0.4897, 0.7464], ["O", 0.8921, 0.4365, 0.7465], ["Al", 0.7338, 0.5911, 0.8904], ["O", 0.0016, 0.2764, 0.7466], ["O", 0.2685, 0.5738, 0.8231], ["O", 0.1225, 0.839, 0.7308], ["O", 0.5222, 0.4687, 0.9612], ["Zr", 0.2213, 0.487, 0.9311], ["O", 0.2854, 0.4626, 0.7673], ["O", 0.9574, 0.471, 0.6463], ["O", 0.1794, 0.3297, 0.9632], ["Al", 0.4613, 0.868, 0.6689], ["O", 0.9604, 0.5929, 0.696], ["O", 0.3471, 0.0508, 0.7439], ["O", 0.8442, 0.6681, 0.7409], ["O", 0.7919, 0.1562, 0.9633], ["Al", 0.0256, 0.2665, 0.8814], ["O", 0.6364, 0.9986, 0.6767], ["O", 0.678, 0.4294, 0.7], ["Zr", 0.4927, 0.3351, 0.6745], ["O", 0.6486, 0.247, 0.8484], ["Zr", 0.5226, 0.0943, 0.7646], ["Al", 0.2956, 0.8811, 0.7284], ["Al", 0.82, 0.4721, 0.6693], ["Al", 0.6579, 0.1592, 0.6925], ["O", 0.497, 0.156, 0.6884], ["O", 0.705, 0.7222, 0.9029], ["O", 0.9231, 0.3335, 0.8665], ["Al", 0.9115, 0.2976, 0.9423], ["Zr", 0.743, 0.3361, 0.8833], ["O", 0.4931, 0.9698, 0.9589], ["Zr", 0.078, 0.4886, 0.8377], ["Zr", 0.0224, 0.6854, 0.9296], ["O", 0.1622, 0.9026, 0.6499], ["O", 0.8874, 0.6759, 0.9588], ["O", 0.3535, 0.1759, 0.648], ["Zr", 0.5942, 0.8199, 0.8795], ["O", 0.6055, 0.2724, 0.9606], ["O", 0.6604, 0.3567, 0.6478], ["O", 0.1871, 0.6461, 0.9179], ["Al", 0.3715, 0.5413, 0.8002], ["Al", 0.8683, 0.7997, 0.7657], ["O", 0.8768, 0.562, 0.8981], ["O", 0.1681, 0.1682, 0.8121], ["Al", 0.817, 0.0258, 0.6663], ["Al", 0.4418, 0.9783, 0.8898], ["Al", 0.9681, 0.7359, 0.7129], ["O", 0.6675, 0.1303, 0.7308], ["O", 0.6057, 0.2941, 0.7682], ["Al", 0.3399, 0.6634, 0.7537], ["O", 0.4545, 0.4726, 0.6495], ["O", 0.7253, 0.8494, 0.6488], ["Al", 0.3473, 0.4222, 0.8759], ["O", 0.3575, 0.3739, 0.7022], ["O", 0.8306, 0.314, 0.6881], ["Zr", 0.6732, 0.8915, 0.7929], ["O", 0.3394, 0.8775, 0.6924], ["O", 0.4899, 0.5921, 0.8675], ["O", 0.0027, 0.0265, 0.9596], ["O", 0.3165, 0.1757, 0.9637], ["Al", 0.9233, 0.7173, 0.8326], ["O", 0.7029, 0.8297, 0.9614], ["O", 0.15, 0.5816, 0.7474], ["O", 0.4279, 0.9663, 0.6435], ["Al", 0.348, 0.3815, 0.7419], ["Al", 0.1646, 0.1697, 0.9495], ["Zr", 0.7119, 0.4536, 0.7422], ["Al", 0.5828, 0.6594, 0.7312], ["Al", 0.9876, 0.3441, 0.6649], ["O", 0.5232, 0.1335, 0.9101], ["Al", 0.6236, 0.1382, 0.9422], ["O", 0.6446, 0.7907, 0.8337], ["O", 0.8911, 0.0127, 0.8096], ["O", 0.1595, 0.377, 0.6485], ["Zr", 0.3192, 0.5092, 0.6786], ["Zr", 0.0304, 0.1467, 0.7759], ["O", 0.2738, 0.941, 0.883], ["Al", 0.5408, 0.0904, 0.8311], ["O", 0.3388, 0.2708, 0.8606], ["O", 0.2047, 0.0522, 0.696], ["O", 0.452, 0.8379, 0.908], ["O", 0.9884, 0.0316, 0.6491], ["Al", 0.8366, 0.1382, 0.7319], ["O", 0.6315, 0.6632, 0.6957], ["O", 0.4204, 0.1323, 0.8134], ["O", 0.0256, 0.8955, 0.847], ["Al", 0.0697, 0.9665, 0.6707], ["O", 0.027, 0.1167, 0.8687], ["Zr", 0.4698, 0.3216, 0.9338]]}, "structure_after_r2scan": {"lattice_angstrom": [[9.567, 5.524, 0.0], [-9.567, 5.524, 0.0], [0.0, 0.0, 46.048]], "sites_fractional": [["Ga", 0.9997, 0.5038, 0.6079], ["Ga", 0.1677, 0.8462, 0.6114], ["Ga", 0.9989, 0.0076, 0.6094], ["Ga", 0.1666, 0.34, 0.6094], ["Ga", 0.3408, 0.675, 0.6117], ["Ga", 0.3351, 0.171, 0.6083], ["Ga", 0.4947, 0.4993, 0.6096], ["Ga", 0.6747, 0.8368, 0.6092], ["Ga", 0.4953, 0.0035, 0.6066], ["Ga", 0.6669, 0.3389, 0.6082], ["Ga", 0.8314, 0.6627, 0.6098], ["Ga", 0.8372, 0.1736, 0.6067], ["N", 0.1722, 0.6769, 0.5985], ["N", 0.3294, 0.0043, 0.5934], ["N", 0.1679, 0.1731, 0.596], ["N", 0.3334, 0.5075, 0.5957], ["N", 0.5064, 0.8376, 0.5962], ["N", 0.4999, 0.3379, 0.5945], ["N", 0.6646, 0.6655, 0.5964], ["N", 0.8337, 0.0041, 0.5942], ["N", 0.6662, 0.1703, 0.5955], ["N", 0.8341, 0.503, 0.5939], ["N", 0.9959, 0.8357, 0.5966], ["N", 0.0031, 0.3398, 0.5936], ["Ga", 0.1684, 0.669, 0.5542], ["Ga", 0.3318, 0.0003, 0.5522], ["Ga", 0.1669, 0.1677, 0.5533], ["Ga", 0.3333, 0.5012, 0.5533], ["Ga", 0.5009, 0.8331, 0.5533], ["Ga", 0.4998, 0.334, 0.5527], ["Ga", 0.6663, 0.666, 0.5535], ["Ga", 0.8335, 0.0001, 0.5524], ["Ga", 0.6667, 0.1674, 0.5528], ["Ga", 0.8334, 0.5006, 0.5523], ["Ga", 0.9995, 0.8334, 0.5538], ["Ga", 0.0011, 0.3344, 0.5522], ["N", 0.0, 0.5, 0.539], ["N", 0.1667, 0.8333, 0.539], ["N", 0.0, 0.0, 0.539], ["N", 0.1667, 0.3333, 0.539], ["N", 0.3333, 0.6667, 0.539], ["N", 0.3333, 0.1667, 0.539], ["N", 0.5, 0.5, 0.539], ["N", 0.6667, 0.8333, 0.539], ["N", 0.5, 0.0, 0.539], ["N", 0.6667, 0.3333, 0.539], ["N", 0.8333, 0.6667, 0.539], ["N", 0.8333, 0.1667, 0.539], ["Ga", 0.0, 0.5, 0.4965], ["Ga", 0.1667, 0.8333, 0.4965], ["Ga", 0.0, 0.0, 0.4965], ["Ga", 0.1667, 0.3333, 0.4965], ["Ga", 0.3333, 0.6667, 0.4965], ["Ga", 0.3333, 0.1667, 0.4965], ["Ga", 0.5, 0.5, 0.4965], ["Ga", 0.6667, 0.8333, 0.4965], ["Ga", 0.5, 0.0, 0.4965], ["Ga", 0.6667, 0.3333, 0.4965], ["Ga", 0.8333, 0.6667, 0.4965], ["Ga", 0.8333, 0.1667, 0.4965], ["N", 0.1667, 0.6667, 0.4826], ["N", 0.3333, 1.0, 0.4826], ["N", 0.1667, 0.1667, 0.4826], ["N", 0.3333, 0.5, 0.4826], ["N", 0.5, 0.8333, 0.4826], ["N", 0.5, 0.3333, 0.4826], ["N", 0.6667, 0.6667, 0.4826], ["N", 0.8333, 1.0, 0.4826], ["N", 0.6667, 0.1667, 0.4826], ["N", 0.8333, 0.5, 0.4826], ["N", 0.0, 0.8333, 0.4826], ["N", 1.0, 0.3333, 0.4826], ["Ga", 0.1667, 0.6667, 0.4401], ["Ga", 0.3333, 1.0, 0.4401], ["Ga", 0.1667, 0.1667, 0.4401], ["Ga", 0.3333, 0.5, 0.4401], ["Ga", 0.5, 0.8333, 0.4401], ["Ga", 0.5, 0.3333, 0.4401], ["Ga", 0.6667, 0.6667, 0.4401], ["Ga", 0.8333, 1.0, 0.4401], ["Ga", 0.6667, 0.1667, 0.4401], ["Ga", 0.8333, 0.5, 0.4401], ["Ga", 0.0, 0.8333, 0.4401], ["Ga", 1.0, 0.3333, 0.4401], ["N", 0.0, 0.5, 0.4262], ["N", 0.1667, 0.8333, 0.4262], ["N", 0.0, 0.0, 0.4262], ["N", 0.1667, 0.3333, 0.4262], ["N", 0.3333, 0.6667, 0.4262], ["N", 0.3333, 0.1667, 0.4262], ["N", 0.5, 0.5, 0.4262], ["N", 0.6667, 0.8333, 0.4262], ["N", 0.5, 0.0, 0.4262], ["N", 0.6667, 0.3333, 0.4262], ["N", 0.8333, 0.6667, 0.4262], ["N", 0.8333, 0.1667, 0.4262], ["Ga", 0.0, 0.5, 0.3837], ["Ga", 0.1667, 0.8333, 0.3837], ["Ga", 0.0, 0.0, 0.3837], ["Ga", 0.1667, 0.3333, 0.3837], ["Ga", 0.3333, 0.6667, 0.3837], ["Ga", 0.3333, 0.1667, 0.3837], ["Ga", 0.5, 0.5, 0.3837], ["Ga", 0.6667, 0.8333, 0.3837], ["Ga", 0.5, 0.0, 0.3837], ["Ga", 0.6667, 0.3333, 0.3837], ["Ga", 0.8333, 0.6667, 0.3837], ["Ga", 0.8333, 0.1667, 0.3837], ["N", 0.1667, 0.6667, 0.3698], ["N", 0.3333, 1.0, 0.3698], ["N", 0.1667, 0.1667, 0.3698], ["N", 0.3333, 0.5, 0.3698], ["N", 0.5, 0.8333, 0.3698], ["N", 0.5, 0.3333, 0.3698], ["N", 0.6667, 0.6667, 0.3698], ["N", 0.8333, 1.0, 0.3698], ["N", 0.6667, 0.1667, 0.3698], ["N", 0.8333, 0.5, 0.3698], ["N", 0.0, 0.8333, 0.3698], ["N", 1.0, 0.3333, 0.3698], ["H", 0.3333, 1.0, 0.3477], ["H", 0.1667, 0.1667, 0.3477], ["H", 0.3333, 0.5, 0.3477], ["H", 0.5, 0.8333, 0.3477], ["H", 0.6667, 0.6667, 0.3477], ["H", 0.6667, 0.1667, 0.3477], ["H", 0.8333, 0.5, 0.3477], ["H", 0.0, 0.8333, 0.3477], ["H", 1.0, 0.3333, 0.3477], ["Ga", 0.9985, 0.4934, 0.9988], ["Ga", 0.1705, 0.8298, 0.9979], ["Ga", 0.9976, 0.9976, 0.0006], ["Ga", 0.1694, 0.3323, 0.0031], ["Ga", 0.3351, 0.6596, 0.0004], ["Ga", 0.3342, 0.1649, 0.0026], ["Ga", 0.5055, 0.4962, 0.0004], ["Ga", 0.668, 0.8283, 0.0004], ["Ga", 0.498, 0.9925, 0.9994], ["Ga", 0.6582, 0.3233, 0.9992], ["Ga", 0.8361, 0.6644, 0.9972], ["Ga", 0.8261, 0.1583, 0.003], ["N", 0.1657, 0.6604, 0.013], ["N", 0.333, 0.9951, 0.0134], ["N", 0.1643, 0.1623, 0.0152], ["N", 0.3387, 0.4978, 0.0146], ["N", 0.5003, 0.8279, 0.0137], ["N", 0.5001, 0.3294, 0.0156], ["N", 0.6718, 0.6635, 0.0138], ["N", 0.8325, 0.9956, 0.0151], ["N", 0.6596, 0.1597, 0.015], ["N", 0.8303, 0.4935, 0.0116], ["N", 0.0039, 0.8316, 0.0124], ["N", 0.9982, 0.3287, 0.0142], ["Ga", 0.1663, 0.6659, 0.0557], ["Ga", 0.3333, 0.9988, 0.056], ["Ga", 0.166, 0.1657, 0.057], ["Ga", 0.335, 0.5005, 0.0568], ["Ga", 0.5005, 0.8331, 0.0561], ["Ga", 0.5006, 0.3333, 0.057], ["Ga", 0.668, 0.6663, 0.056], ["Ga", 0.8334, 0.9992, 0.0569], ["Ga", 0.6647, 0.166, 0.0567], ["Ga", 0.8324, 0.4992, 0.0551], ["Ga", 0.0007, 0.8328, 0.0554], ["Ga", 0.9996, 0.3334, 0.0566], ["N", 0.0, 0.5, 0.0703], ["N", 0.1667, 0.8333, 0.0703], ["N", 0.0, 0.0, 0.0703], ["N", 0.1667, 0.3333, 0.0703], ["N", 0.3333, 0.6667, 0.0703], ["N", 0.3333, 0.1667, 0.0703], ["N", 0.5, 0.5, 0.0703], ["N", 0.6667, 0.8333, 0.0703], ["N", 0.5, 0.0, 0.0703], ["N", 0.6667, 0.3333, 0.0703], ["N", 0.8333, 0.6667, 0.0703], ["N", 0.8333, 0.1667, 0.0703], ["Ga", 0.0, 0.5, 0.1128], ["Ga", 0.1667, 0.8333, 0.1128], ["Ga", 0.0, 0.0, 0.1128], ["Ga", 0.1667, 0.3333, 0.1128], ["Ga", 0.3333, 0.6667, 0.1128], ["Ga", 0.3333, 0.1667, 0.1128], ["Ga", 0.5, 0.5, 0.1128], ["Ga", 0.6667, 0.8333, 0.1128], ["Ga", 0.5, 0.0, 0.1128], ["Ga", 0.6667, 0.3333, 0.1128], ["Ga", 0.8333, 0.6667, 0.1128], ["Ga", 0.8333, 0.1667, 0.1128], ["N", 0.1667, 0.6667, 0.1267], ["N", 0.3333, 1.0, 0.1267], ["N", 0.1667, 0.1667, 0.1267], ["N", 0.3333, 0.5, 0.1267], ["N", 0.5, 0.8333, 0.1267], ["N", 0.5, 0.3333, 0.1267], ["N", 0.6667, 0.6667, 0.1267], ["N", 0.8333, 1.0, 0.1267], ["N", 0.6667, 0.1667, 0.1267], ["N", 0.8333, 0.5, 0.1267], ["N", 0.0, 0.8333, 0.1267], ["N", 1.0, 0.3333, 0.1267], ["Ga", 0.1667, 0.6667, 0.1692], ["Ga", 0.3333, 1.0, 0.1692], ["Ga", 0.1667, 0.1667, 0.1692], ["Ga", 0.3333, 0.5, 0.1692], ["Ga", 0.5, 0.8333, 0.1692], ["Ga", 0.5, 0.3333, 0.1692], ["Ga", 0.6667, 0.6667, 0.1692], ["Ga", 0.8333, 1.0, 0.1692], ["Ga", 0.6667, 0.1667, 0.1692], ["Ga", 0.8333, 0.5, 0.1692], ["Ga", 0.0, 0.8333, 0.1692], ["Ga", 1.0, 0.3333, 0.1692], ["N", 0.0, 0.5, 0.1831], ["N", 0.1667, 0.8333, 0.1831], ["N", 0.0, 0.0, 0.1831], ["N", 0.1667, 0.3333, 0.1831], ["N", 0.3333, 0.6667, 0.1831], ["N", 0.3333, 0.1667, 0.1831], ["N", 0.5, 0.5, 0.1831], ["N", 0.6667, 0.8333, 0.1831], ["N", 0.5, 0.0, 0.1831], ["N", 0.6667, 0.3333, 0.1831], ["N", 0.8333, 0.6667, 0.1831], ["N", 0.8333, 0.1667, 0.1831], ["Ga", 0.0, 0.5, 0.2256], ["Ga", 0.1667, 0.8333, 0.2256], ["Ga", 0.0, 0.0, 0.2256], ["Ga", 0.1667, 0.3333, 0.2256], ["Ga", 0.3333, 0.6667, 0.2256], ["Ga", 0.3333, 0.1667, 0.2256], ["Ga", 0.5, 0.5, 0.2256], ["Ga", 0.6667, 0.8333, 0.2256], ["Ga", 0.5, 0.0, 0.2256], ["Ga", 0.6667, 0.3333, 0.2256], ["Ga", 0.8333, 0.6667, 0.2256], ["Ga", 0.8333, 0.1667, 0.2256], ["N", 0.1667, 0.6667, 0.2395], ["N", 0.3333, 1.0, 0.2395], ["N", 0.1667, 0.1667, 0.2395], ["N", 0.3333, 0.5, 0.2395], ["N", 0.5, 0.8333, 0.2395], ["N", 0.5, 0.3333, 0.2395], ["N", 0.6667, 0.6667, 0.2395], ["N", 0.8333, 1.0, 0.2395], ["N", 0.6667, 0.1667, 0.2395], ["N", 0.8333, 0.5, 0.2395], ["N", 0.0, 0.8333, 0.2395], ["N", 1.0, 0.3333, 0.2395], ["H", 0.3333, 1.0, 0.2617], ["H", 0.1667, 0.1667, 0.2617], ["H", 0.3333, 0.5, 0.2617], ["H", 0.5, 0.8333, 0.2617], ["H", 0.6667, 0.6667, 0.2617], ["H", 0.6667, 0.1667, 0.2617], ["H", 0.8333, 0.5, 0.2617], ["H", 0.0, 0.8333, 0.2617], ["H", 1.0, 0.3333, 0.2617], ["Al", 0.602, 0.6053, 0.8374], ["O", 0.0355, 0.2912, 0.9205], ["Al", 0.3468, 0.7984, 0.9414], ["O", 0.3412, 0.6514, 0.96], ["Al", 0.7643, 0.7345, 0.6704], ["O", 0.1941, 0.4284, 0.8778], ["O", 0.2185, 0.1623, 0.9145], ["O", 0.9284, 0.8321, 0.6896], ["O", 0.7611, 0.9595, 0.9016], ["O", 0.4018, 0.8452, 0.752], ["O", 0.8903, 0.0906, 0.7008], ["Al", 0.3596, 0.2465, 0.8238], ["O", 0.2245, 0.2024, 0.7499], ["Al", 0.0271, 0.4252, 0.7674], ["O", 0.3702, 0.4387, 0.916], ["O", 0.3881, 0.6929, 0.6536], ["O", 0.4731, 0.7025, 0.7845], ["Zr", 0.1496, 0.0095, 0.8859], ["Al", 0.0236, 0.0498, 0.8348], ["O", 0.0118, 0.8536, 0.9118], ["O", 0.9972, 0.4717, 0.9578], ["Al", 0.1851, 0.0352, 0.7351], ["O", 0.0163, 0.9622, 0.7563], ["O", 0.78, 0.2534, 0.9189], ["Zr", 0.8325, 0.8713, 0.9317], ["O", 0.6099, 0.4108, 0.8988], ["Al", 0.0321, 0.51, 0.7173], ["O", 0.7558, 0.6134, 0.852], ["O", 0.5307, 0.9603, 0.8579], ["O", 0.8135, 0.0405, 0.7641], ["O", 0.8114, 0.6289, 0.65], ["O", 0.1986, 0.8116, 0.958], ["O", 0.0061, 0.3853, 0.8034], ["O", 0.7024, 0.7789, 0.7575], ["O", 0.0213, 0.6364, 0.8362], ["O", 0.4703, 0.4586, 0.8155], ["O", 0.1159, 0.4495, 0.6942], ["O", 0.8709, 0.1799, 0.6457], ["O", 0.8583, 0.7349, 0.8003], ["Al", 0.338, 0.0203, 0.6696], ["O", 0.5925, 0.0199, 0.7997], ["O", 0.4135, 0.6291, 0.7215], ["O", 0.5388, 0.4842, 0.746], ["O", 0.8978, 0.4365, 0.7455], ["Al", 0.7357, 0.5857, 0.8905], ["O", 0.0032, 0.2733, 0.7488], ["O", 0.2696, 0.5596, 0.8254], ["O", 0.1277, 0.8359, 0.7307], ["O", 0.536, 0.4784, 0.9621], ["Zr", 0.2242, 0.4862, 0.9293], ["O", 0.2888, 0.4589, 0.7676], ["O", 0.9601, 0.47, 0.6463], ["O", 0.1815, 0.3336, 0.963], ["Al", 0.4653, 0.8661, 0.6691], ["O", 0.965, 0.5938, 0.6957], ["O", 0.3511, 0.0477, 0.7444], ["O", 0.8487, 0.6649, 0.7413], ["O", 0.7929, 0.1585, 0.964], ["Al", 0.0295, 0.2709, 0.8825], ["O", 0.6401, 0.9968, 0.6772], ["O", 0.682, 0.4295, 0.6997], ["Zr", 0.4971, 0.3347, 0.6745], ["O", 0.6552, 0.2424, 0.8478], ["Zr", 0.5278, 0.0924, 0.7648], ["Al", 0.3011, 0.8782, 0.7287], ["Al", 0.823, 0.4705, 0.6694], ["Al", 0.6611, 0.1575, 0.6926], ["O", 0.5007, 0.1557, 0.6887], ["O", 0.7048, 0.7128, 0.9042], ["O", 0.9303, 0.3408, 0.8674], ["Al", 0.9136, 0.2997, 0.9432], ["Zr", 0.7379, 0.3264, 0.8839], ["O", 0.4922, 0.9701, 0.9586], ["Zr", 0.0803, 0.4978, 0.8392], ["Zr", 0.0217, 0.6818, 0.9299], ["O", 0.1662, 0.9018, 0.6499], ["O", 0.8831, 0.6886, 0.9579], ["O", 0.3584, 0.1747, 0.648], ["Zr", 0.6003, 0.8162, 0.8801], ["O", 0.6081, 0.2719, 0.9602], ["O", 0.6629, 0.3583, 0.6476], ["O", 0.1867, 0.647, 0.9176], ["Al", 0.372, 0.5351, 0.8009], ["Al", 0.8685, 0.7949, 0.7658], ["O", 0.8761, 0.5552, 0.8991], ["O", 0.1722, 0.1688, 0.812], ["Al", 0.8214, 0.0257, 0.6666], ["Al", 0.4462, 0.9745, 0.8892], ["Al", 0.9715, 0.7353, 0.7131], ["O", 0.6732, 0.1308, 0.7309], ["O", 0.6111, 0.2922, 0.7683], ["Al", 0.3459, 0.6617, 0.7542], ["O", 0.4551, 0.4704, 0.6496], ["O", 0.7285, 0.849, 0.6491], ["Al", 0.3529, 0.4214, 0.877], ["O", 0.3592, 0.3719, 0.7021], ["O", 0.8298, 0.3122, 0.6873], ["Zr", 0.6755, 0.8872, 0.7933], ["O", 0.3446, 0.8769, 0.6927], ["O", 0.4961, 0.5884, 0.8678], ["O", 0.0051, 0.0261, 0.9599], ["O", 0.3195, 0.1836, 0.9634], ["Al", 0.9269, 0.7235, 0.8333], ["O", 0.7023, 0.8329, 0.9618], ["O", 0.1562, 0.5819, 0.7478], ["O", 0.4331, 0.9656, 0.6438], ["Al", 0.3495, 0.3784, 0.7418], ["Al", 0.1641, 0.1723, 0.9491], ["Zr", 0.7152, 0.4502, 0.742], ["Al", 0.5854, 0.6541, 0.731], ["Al", 0.9876, 0.3417, 0.6652], ["O", 0.5349, 0.1317, 0.9085], ["Al", 0.6272, 0.137, 0.942], ["O", 0.6497, 0.7886, 0.8341], ["O", 0.8952, 0.0158, 0.8098], ["O", 0.1597, 0.3748, 0.6486], ["Zr", 0.3189, 0.5046, 0.6784], ["Zr", 0.0335, 0.1385, 0.7755], ["O", 0.2802, 0.9444, 0.8831], ["Al", 0.5433, 0.0859, 0.831], ["O", 0.3408, 0.2717, 0.8605], ["O", 0.2095, 0.0502, 0.6959], ["O", 0.4543, 0.8346, 0.9079], ["O", 0.9912, 0.0294, 0.6493], ["Al", 0.8406, 0.1371, 0.7324], ["O", 0.6392, 0.6617, 0.696], ["O", 0.4239, 0.1309, 0.8139], ["O", 0.0268, 0.9006, 0.8474], ["Al", 0.0741, 0.9656, 0.6708], ["O", 0.0324, 0.1255, 0.8685], ["Zr", 0.4767, 0.3307, 0.935]]}, "definitions": "The barrier for holes is the channel's valence edge less the insulator's, and that for electrons is the insulator's conduction edge less the channel's. By our own rule, the glass's valence edge passes over one filled level for every 20 anions, which in oxides usually puts it 0.2 to 0.7 eV under the highest, and with nitrogen can put it further. Its conduction edge passes over up to as many empty levels that are spread over fewer than ten atoms.", "notes_on_the_results": {"known_limit": "Against 12 measured cases on GaN and SiC, ten of this method's conduction edges were within about 0.8 eV, as often high as low. MgO's was about 3 eV too low, and that of an oxide of Al and Ti 1.5 eV too high. So a change in the barrier for electrons between insulators was no better than predicting none. "}, "run_times": ["r²SCAN and HSE06 on the channel's crystal (4 atoms): 11 s on 16 vCPUs (Intel Xeon).", "melt, quench and vibrations of the glass with PET-MAD, 6 runs (114 atoms): 2,028 to 2,134 s each on 4 vCPUs (AMD EPYC).", "r²SCAN relaxation of the glass in the DFT code, 6 runs (114 atoms): 77 to 222 s each on 16 vCPUs (AMD EPYC, Intel Xeon).", "levels of the glass in the DFT code, once with HSE06 and twice with dielectric-dependent PBE0, 6 runs (114 atoms): 200 to 488 s each on 16 vCPUs (AMD EPYC, Intel Xeon).", "melt and quench of the insulator on the channel with PET-MAD, 10 runs (299 atoms): 721 to 2,574 s each on 16 vCPUs (AMD EPYC, Intel Xeon).", "r²SCAN relaxation of the stack in the DFT code, 10 runs (389 atoms): 317 to 561 s each on 16 vCPUs (AMD EPYC, Intel Xeon)."]}